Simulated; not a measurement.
{"formula": "Sr2Pd4AgGe3", "space_group": "P-4m2", "property": "electric field gradients and quadrupole couplings", "method": {"name": "r²SCAN", "program": "our DFT code", "known_error": "In our tests on 74 crystals, 83 quadrupole couplings of various elements lay typically 10% from the measured ones, and within 25% four times in five, though small ones can be far off."}, "notes": ["The gradients are for atoms at rest. Vzz is the tensor's principal value of largest size. A coupling is the size of eQVzz/h, for the isotope's tabulated quadrupole moment Q (Stone, IAEA, INDC(NDS)-0833, 2021). A site's number counts its element's sites in the structure's order."], "caution": "Some of these results are doubtful; see the notes after them.", "structure": {"cell": {"a": 4.419, "c": 10.317}, "sites": [["Sr", "2g", 0, 0.5, 0.2521], ["Pd", "1a", 0, 0, 0], ["Pd", "1b", 0.5, 0.5, 0], ["Pd", "2g", 0, 0.5, 0.6429], ["Ag", "1c", 0.5, 0.5, 0.5], ["Ge", "1d", 0, 0, 0.5], ["Ge", "2g", 0, 0.5, 0.8815]], "relaxed_in": "r²SCAN", "starting_structure": "a calculated one from the Alexandria database"}, "values": {"sites": {"Sr": {"Vzz_1e21_V_per_m2": 1.09, "asymmetry": 0.82, "isotope": "87Sr", "quadrupole_coupling_size_MHz": 8.06, "highest_NQR_line_MHz": 1.27}, "Pd1": {"Vzz_1e21_V_per_m2": 5.27, "asymmetry": 0.0, "isotope": "105Pd", "quadrupole_coupling_size_MHz": 84.1, "highest_NQR_line_MHz": 25.2}, "Pd2": {"Vzz_1e21_V_per_m2": 5.43, "asymmetry": 0.0, "isotope": "105Pd", "quadrupole_coupling_size_MHz": 86.6, "highest_NQR_line_MHz": 26.0}, "Pd3": {"Vzz_1e21_V_per_m2": 3.95, "asymmetry": 0.45, "isotope": "105Pd", "quadrupole_coupling_size_MHz": 63.0, "highest_NQR_line_MHz": 18.2}, "Ag": {"Vzz_1e21_V_per_m2": 4.47, "asymmetry": 0.0}, "Ge1": {"Vzz_1e21_V_per_m2": -7.12, "asymmetry": 0.0, "Vzz_axis": "along c", "isotope": "73Ge", "quadrupole_coupling_size_MHz": 33.7, "highest_NQR_line_MHz": 5.62}, "Ge2": {"Vzz_1e21_V_per_m2": -2.4, "asymmetry": 0.32, "Vzz_axis": "along c (towards a neighbouring Pd)", "isotope": "73Ge", "quadrupole_coupling_size_MHz": 11.4, "highest_NQR_line_MHz": 1.88}}}, "ground_state": {"method": "r²SCAN", "program": "our DFT code", "energy_above_hull_meV_per_atom": 24, "magnetic_order": "none"}, "notes_on_the_results": {"notes": ["By Löwdin's projections, Ge1's p orbital along the axis of Vzz holds 1.04 electrons, and the two across it 0.96 each on average; Ge2's p orbital along the axis of Vzz holds 0.98 electrons, and the two across it 0.97 each on average. These counts move charge from anions to cations, so they compare only between sites with like neighbours, and to about 0.03 electron. In our tests an imbalance of under 0.2 electron followed the gradient poorly.", "The gradient at Pd1, Pd2 and Pd3 is what is left of large parts that cancel. In our repeats of gradients over 0.3 × 10²¹ V/m² that passed our other checks, our DFT code's and VASP's sizes differed by over a quarter at 3 of 36 sites of Pd and 12 of 55 of Pt.", "At Sr, Pd1, Pd2, Pd3 and Ag, a coarser mesh of k-points may change the gradient by up to a quarter, or by 0.04 × 10²¹ V/m² where it is small.", "Where the asymmetry is near 1, Vzz's sign and axis say little."]}, "run_times": {"this_property": ["Our DFT code, r²SCAN single point with electric field gradients, 2 runs (10 atoms): 20 s (968 k-points) and 37 s (1,960 k-points) on 16 vCPUs (AMD EPYC).", "Our DFT code, r²SCAN single point (10 atoms, 432 k-points): 47 s on 4 vCPUs (AMD EPYC).", "Together these used 18 vCPU-minutes."]}}